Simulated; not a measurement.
{"formula": "RbFeCrS3", "space_group": "P2_1/m", "property": "plasma frequency and Fermi velocity", "method": {"name": "r²SCAN", "program": "The DFT code and BoltzTraP2 26.3.1", "known_error": "In our tests on 28 metals, its plasma frequencies missed the measured ones by 13% in the median and were mostly too high, most of all in the magnets Fe and FeSn, at 1.7 and 2.6 times the measured."}, "notes": ["BoltzTraP2 interpolated the bands from 1616 irreducible k-points. The sums over the Fermi surface are at 300 K, without spin–orbit coupling. The plasma frequency is Drude's, unscreened. All electrons are taken to have one mean free path λ, which isn't calculated. Correlations that make electrons heavier are left out.", "These are the figures of the magnetic order that is given, and can change much with that order.", "The remaining notes are on the crystal's structure and ground state.", "r²SCAN can give a metal moments that are too large, or that the real one lacks, and can choose the wrong order.", "r²SCAN puts the magnetic metals Cr, Fe and Co too low in energy beside many of their compounds, so this crystal's energy above the hull may be too high."], "caution": "Some of these results are doubtful; see the notes after them.", "structure": {"cell": {"a": 8.509, "b": 3.643, "c": 9.359, "beta": 114.75}, "sites": [["Rb", "2e", 0.232, 0.25, 0.2474], ["Fe", "2e", 0.0828, 0.25, 0.6001], ["Cr", "2e", 0.6696, 0.25, 0.1468], ["S", "2e", 0.1347, 0.25, 0.8562], ["S", "2e", 0.5233, 0.25, 0.868], ["S", "2e", 0.771, 0.25, 0.4419]], "relaxed_in": "r²SCAN", "starting_structure": "a calculated one from the Alexandria database"}, "values": {"plasma_frequency_eV": 0.38, "rms_fermi_velocity_1e5_m_per_s": 0.97, "resistivity_times_mean_free_path_1e-16_ohm_m2": 377, "lowest_plasma_frequency_eV": 0.27, "highest_plasma_frequency_eV": 0.47, "resistivity_times_mean_free_path_along_best_axis_1e-16_ohm_m2": 270, "resistivity_times_mean_free_path_along_worst_axis_1e-16_ohm_m2": 583, "spin_polarisation_of_current_percent": -100}, "ground_state": {"method": "r²SCAN", "program": "dft", "energy_above_hull_meV_per_atom": 14, "magnetic_order": "ferrimagnetic", "kind_of_order_is_decided_in_this_method": false}, "notes_on_the_results": {"notes": ["The plasma frequency is 0.47 eV along b, 0.36 at 3° from [101] and 0.27 at 9° from [10−1], with a root mean square of 0.38.", "The resistivity times λ is 270 × 10⁻¹⁶ Ω m² along b, 395 at 3° from [101] and 583 at 3° from [10−1], with a harmonic mean of 377.", "The mean plasma frequency is 0.00 eV for the majority spin and 0.38 eV for the minority spin, which add in squares. In these sums the two spins have 0.00 and 0.13 states per eV and atom. With one relaxation time, the current's spin polarisation is 100%, in favour of the minority spin.", "In this method it has few carriers, whose number rests on a slight overlap of the bands, so these figures are only rough.", "The remaining notes are on the crystal's structure and ground state.", "The magnetic order is undecided, since the lowest states are too close to rank with confidence.", "The ground state's bands, in r²SCAN, touch or overlap only slightly, and that functional can close a real gap."]}, "run_times": {"this_property": ["r²SCAN single point with band energies, 9 runs (12 atoms, 350 k-points, spin-polarised): from 36 s (bands at 80 k-points) to 89 s (bands at 320 k-points) on 16 vCPUs (Intel Xeon), summing to 9.0 min.", "BoltzTraP2, band interpolation and Boltzmann transport, 4 runs (12 atoms, 4 bands): from 2 s (80 irreducible k-points) to 11 s (1,616 irreducible k-points) on 4 vCPUs (Intel Xeon), summing to 20 s.", "Together these used 2.4 vCPU-hours."]}}